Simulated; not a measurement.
{"material": "CoSi₂ on Ga₂AsP(001)", "family": "semiconductors under one contact", "design": {"semiconductor": "Ga2AsP", "face": "(001)", "contact": "CoSi2"}, "name": "CoSi₂ on Ga₂AsP(001)", "semiconductor": "Ga2AsP", "semiconductor_face": "(001)", "contact": "CoSi2", "contact_structure": "fluorite type", "contact_space_group": "Fm-3m", "spin": "none, so any magnetic order is left out", "terminating_element": null, "segregated_element": null, "method": "Periodic cells of alternating semiconductor and contact, each with two interfaces and its own orientation of the contact, which takes the strain. The learned potential PET-MAD chose each cell's endings and arrangement. Our DFT code then relaxed all but the semiconductor's middle in r²SCAN (PAW, 480 eV). A barrier joins r²SCAN's Fermi level to the bulk's HSE06 band edges through the electrostatic potential in that middle, with spin–orbit coupling in the valence edge. It and the interface energy are means of the cell's two interfaces. The interface energy is against the bulk semiconductor and the strained contact, whose strain energy is the learned potential's, at the chemical potentials given, which are in the middle of any range that is left free, and against the pure element for any added atoms. That with no reservoir has each cell at the potentials that favour it least, of those that the two crystals allow with the difference between the two mixed elements held as given. A relaxation has settled once its forces are under 0.12 eV/Å and the next step promises under 0.03 eV, or once they are under 0.35 eV/Å and two steps have gained under 0.03 eV.", "check_against_measurements": {"summary": "The calculated electron barriers were compared with 84 published values, for cleanly laid metals and a few silicides on 16 semiconductors, and their difference between two semiconductors under one contact was 0.42 eV off (root mean square), or 0.38 eV without two partly finished cases. Diamond, SiC, GaN and ZnO were then set aside, as their barriers had been 0.6 to 1.2 eV off in separate checks of changing the contact, and on the other eleven it was 0.30 eV off, against 0.58 eV for predicting none, with barriers that were 0.16 eV too low on average, and nearly 0.4 eV on ZnS, ZnTe and CdTe. The difference between two contacts on one III–V crystal was worse than predicting none, and so was that between two nitrides or other such compounds on Si or Ge. On Ge, counting a later comparison, six of the seven contacts that were calculated under 0.35 eV measure 0.49 to 0.60. The ordered alloys, InAs, GaSb, AlSb, AlP, BP, BAs, BeTe, CdSe, the polar faces of CdS, compound contacts on any of these but Si and Ge, hole barriers, interface energies and the effect of changing the face are unchecked.", "properties": {"electron barrier": {"bar": "missed, with an error in a change of 0.42 eV, against a bar of 0.40 and 1.50 for predicting no change, once two partly finished cases are counted", "least_change_taken_as_resolved": "0.45 eV"}}, "failed": {"a barrier's change between two contacts on one III–V crystal": "an error in a change of 0.22 eV, against a bar of 0.40 and 0.17 for predicting no change", "a barrier's change between two nitrides or other such compounds on Si or Ge": "an error in a change of 0.36 eV, against a bar of 0.40 and 0.26 for predicting no change"}}, "notes": ["arsenic's chemical potential is against its layers as r²SCAN relaxed them, which lie much further apart than in grey arsenic", "every interface is clean and at 0 K; the search lets the outer 3 to 4 Å of each crystal mix, which for a reactive metal can take up most or all of the contact, as that may be only 11 Å thick", "the search is short and can miss the lowest arrangement, and the barriers have no image lowering or band bending", "the k-mesh is shifted to leave out the zone's centre, so states at a band's very edge aren't sampled; a negative barrier means that the Fermi level lies in the band, and its size is rough", "VASP supplied the band edges' small steps from the k-mesh to the true extrema, and the spin–orbit shift", "the two mixed elements' chemical potentials differ as the energies of formation of GaAs and GaP do, or as nearly as the contact allows", "Ga₂AsP is an ordered crystal, which stands for the alloy with equal parts"], "caution": "Some of these results are doubtful; see the notes after them.", "electron_barrier_eV": 1.22, "hole_barrier_eV": 0.59, "hse06_band_gap_eV": 1.81, "interface_energy_J_per_m2": 1.34, "interface_energy_with_no_reservoir_J_per_m2": 1.73, "values_are": "means over the cells", "cells_without_a_result": 0, "barrier_standard_error_eV": 0.1, "barrier_standard_error_is": "from the 0.14 eV by which such a contact's cells usually scatter", "chemical_potentials_against_the_elements_eV": {"Ga": -0.44, "As": -0.44, "P": -0.59, "Co": -0.62, "Si": -0.31}, "cells": [{"contact_face": "(100)", "contact_strains_percent": [4.6, 4.6], "area_angstrom2": 61.8, "formula": "As20Co24Ga36P20Si40", "electron_barrier_eV": 1.26, "hole_barrier_eV": 0.55, "interface_energy_J_per_m2": 1.16, "k_mesh": [4, 4, 1], "largest_force_eV_per_angstrom": 0.051, "relaxation_settled": true, "thickest_mixed_layer_angstrom": 0.0, "contact_atoms": 64, "contact_atoms_over_3.6_angstrom_from_the_semiconductors": 48, "structure_from_the_learned_potential": {"lattice_angstrom": [[7.861, 0.0, 0.0], [0.0, 7.861, 0.0], [-1.953, -1.971, 40.211]], "species": ["Co", "Co", "Co", "Co", "Si", "Si", "Si", "Si", "Si", "Si", "Si", "Si", "Co", "Co", "Co", "Co", "P", "P", "P", "P", "Ga", "Ga", "Ga", "Ga", "As", "As", "As", "As", "Ga", "Ga", "Ga", "Ga", "P", "P", "P", "P", "Ga", "Ga", "Ga", "Ga", "As", "As", "As", "As", "Ga", "Ga", "Ga", "Ga", "P", "P", "P", "P", "Ga", "Ga", "Ga", "Ga", "As", "As", "As", "As", "Ga", "Ga", "Ga", "Ga", "P", "P", "P", "P", "Ga", "Ga", "Ga", "Ga", "As", "As", "As", "As", "Ga", "Ga", "Ga", "Ga", "P", "P", "P", "P", "Ga", "Ga", "Ga", "Ga", "As", "As", "As", "As", "Co", "Co", "Co", "Co", "Si", "Si", "Si", "Si", "Si", "Si", "Si", "Si", "Co", "Co", "Co", "Co", "Si", "Si", "Si", "Si", "Si", "Si", "Si", "Si", "Co", "Co", "Co", "Co", "Si", "Si", "Si", "Si", "Si", "Si", "Si", "Si", "Co", "Co", "Co", "Co", "Si", "Si", "Si", "Si", "Si", "Si", "Si", "Si"], "cartesian_positions_angstrom": [[3.924, 3.934, -16.19], [-0.006, 3.934, -16.19], [3.924, 7.864, -16.19], [-0.006, 7.864, -16.19], [1.962, 7.858, -14.945], [1.962, 3.927, -14.945], [5.892, 7.858, -14.945], [5.892, 3.927, -14.945], [7.858, 5.9, -14.912], [3.927, 5.9, -14.912], [7.858, 1.969, -14.912], [3.927, 1.969, -14.912], [1.96, 5.89, -13.68], [5.891, 5.89, -13.681], [5.891, 1.959, -13.681], [1.96, 1.959, -13.68], [1.963, 3.927, -12.555], [5.894, 7.858, -12.556], [1.964, 7.858, -12.555], [5.894, 3.927, -12.556], [3.928, 7.856, -11.192], [3.928, 3.925, -11.192], [-0.002, 3.925, -11.192], [-0.002, 7.856, -11.192], [3.931, 5.891, -9.741], [3.931, 1.96, -9.74], [0.002, 1.96, -9.739], [0.002, 5.891, -9.739], [5.896, 1.964, -8.312], [5.896, 5.895, -8.312], [1.967, 5.895, -8.312], [1.967, 1.965, -8.311], [5.896, -0.002, -6.95], [5.896, 3.93, -6.951], [1.965, 7.859, -6.95], [1.964, 3.93, -6.95], [0.0, 0.0, -5.61], [7.861, 3.931, -5.61], [3.93, 7.862, -5.61], [3.93, 3.931, -5.61], [0.0, 1.965, -4.171], [0.0, 5.896, -4.171], [3.93, 1.965, -4.171], [3.93, 5.896, -4.171], [5.896, 1.965, -2.731], [5.896, 5.896, -2.731], [1.965, 1.965, -2.731], [1.965, 5.896, -2.731], [5.896, 0.0, -1.39], [5.896, 3.931, -1.39], [1.965, 7.862, -1.39], [1.965, 3.931, -1.39], [0.0, 0.0, -0.048], [7.861, 3.931, -0.048], [3.93, 7.862, -0.048], [3.93, 3.931, -0.048], [0.0, 1.965, 1.39], [0.0, 5.896, 1.39], [3.93, 1.965, 1.39], [3.93, 5.896, 1.39], [5.896, 1.965, 2.83], [5.896, 5.896, 2.83], [1.965, 1.965, 2.83], [1.965, 5.896, 2.83], [5.896, 0.0, 4.172], [5.896, 3.931, 4.172], [1.965, 7.862, 4.172], [1.965, 3.931, 4.172], [0.0, 0.0, 5.513], [7.861, 3.931, 5.513], [3.93, 7.862, 5.513], [3.93, 3.931, 5.513], [-0.001, 1.964, 6.947], [-0.001, 5.896, 6.947], [3.929, 1.965, 6.946], [3.929, 5.896, 6.947], [5.894, 1.966, 8.397], [5.894, 5.896, 8.397], [1.964, 1.966, 8.397], [1.964, 5.896, 8.397], [5.896, 3.93, 9.73], [5.896, 7.861, 9.729], [1.966, -0.0, 9.73], [1.965, 3.93, 9.731], [0.002, 3.934, 11.089], [3.932, 3.934, 11.089], [3.933, 0.004, 11.089], [0.002, 0.004, 11.089], [3.917, 5.899, 12.558], [7.847, 5.899, 12.558], [3.917, 1.968, 12.558], [7.847, 1.968, 12.558], [5.882, 5.894, 13.891], [5.882, 1.963, 13.89], [1.951, 5.894, 13.891], [1.951, 1.963, 13.89], [1.968, 3.93, 15.094], [1.968, -0.001, 15.094], [5.898, -0.001, 15.094], [5.898, 3.93, 15.094], [7.85, 5.898, 15.118], [3.92, 5.898, 15.118], [3.92, 1.968, 15.118], [7.85, 1.968, 15.118], [3.931, 3.931, 16.383], [0.0, 0.0, 16.383], [0.0, 3.931, 16.383], [3.931, 0.0, 16.383], [5.898, 3.931, 17.645], [5.898, 0.0, 17.645], [1.967, 3.931, 17.645], [1.967, 0.0, 17.645], [3.936, 5.898, 17.658], [3.936, 1.967, 17.658], [0.006, 5.898, 17.658], [0.006, 1.967, 17.658], [1.969, 1.963, 18.922], [1.969, 5.894, 18.922], [5.899, 1.963, 18.922], [5.899, 5.894, 18.922], [3.937, 1.964, 20.193], [3.937, 5.895, 20.193], [0.006, 1.964, 20.193], [0.006, 5.895, 20.193], [1.972, 3.929, 20.196], [1.972, -0.002, 20.196], [5.902, 3.929, 20.196], [5.902, -0.001, 20.196], [0.004, -0.003, 21.468], [0.004, 3.928, 21.468], [3.935, -0.003, 21.468], [3.935, 3.928, 21.468], [1.972, -0.002, 22.747], [1.972, 3.929, 22.747], [5.902, -0.002, 22.747], [5.902, 3.929, 22.747], [0.009, 1.963, 22.727], [0.009, 5.894, 22.727], [3.939, 1.963, 22.727], [3.939, 5.894, 22.727]]}, "structure_relaxed_in_r2scan": {"lattice_angstrom": [[7.861, 0.0, 0.0], [0.0, 7.861, 0.0], [-1.956, -1.969, 40.184]], "species": ["Co", "Co", "Co", "Co", "Si", "Si", "Si", "Si", "Si", "Si", "Si", "Si", "Co", "Co", "Co", "Co", "P", "P", "P", "P", "Ga", "Ga", "Ga", "Ga", "As", "As", "As", "As", "Ga", "Ga", "Ga", "Ga", "P", "P", "P", "P", "Ga", "Ga", "Ga", "Ga", "As", "As", "As", "As", "Ga", "Ga", "Ga", "Ga", "P", "P", "P", "P", "Ga", "Ga", "Ga", "Ga", "As", "As", "As", "As", "Ga", "Ga", "Ga", "Ga", "P", "P", "P", "P", "Ga", "Ga", "Ga", "Ga", "As", "As", "As", "As", "Ga", "Ga", "Ga", "Ga", "P", "P", "P", "P", "Ga", "Ga", "Ga", "Ga", "As", "As", "As", "As", "Co", "Co", "Co", "Co", "Si", "Si", "Si", "Si", "Si", "Si", "Si", "Si", "Co", "Co", "Co", "Co", "Si", "Si", "Si", "Si", "Si", "Si", "Si", "Si", "Co", "Co", "Co", "Co", "Si", "Si", "Si", "Si", "Si", "Si", "Si", "Si", "Co", "Co", "Co", "Co", "Si", "Si", "Si", "Si", "Si", "Si", "Si", "Si"], "cartesian_positions_angstrom": [[3.928, 3.931, -16.158], [-0.003, 3.931, -16.158], [3.928, 7.862, -16.158], [-0.003, 7.862, -16.158], [1.962, 7.861, -14.918], [1.962, 3.93, -14.918], [5.892, 7.861, -14.919], [5.892, 3.93, -14.918], [7.858, 5.896, -14.876], [3.928, 5.896, -14.876], [7.858, 1.965, -14.876], [3.928, 1.965, -14.876], [1.962, 5.896, -13.624], [5.893, 5.896, -13.624], [5.893, 1.965, -13.624], [1.962, 1.965, -13.624], [1.964, 3.93, -12.553], [5.894, 7.861, -12.553], [1.964, 7.861, -12.553], [5.894, 3.93, -12.553], [3.929, 7.859, -11.224], [3.929, 3.928, -11.224], [-0.001, 3.928, -11.224], [-0.001, 7.859, -11.224], [3.93, 5.894, -9.762], [3.93, 1.963, -9.762], [-0.0, 1.963, -9.762], [-0.0, 5.894, -9.762], [5.895, 1.964, -8.311], [5.895, 5.895, -8.311], [1.965, 5.895, -8.311], [1.965, 1.964, -8.311], [5.895, -0.001, -6.961], [5.895, 3.93, -6.961], [1.965, 7.861, -6.961], [1.965, 3.93, -6.961], [0.0, 0.0, -5.61], [7.861, 3.931, -5.61], [3.93, 7.862, -5.61], [3.93, 3.931, -5.61], [0.0, 1.965, -4.171], [0.0, 5.896, -4.171], [3.93, 1.965, -4.171], [3.93, 5.896, -4.171], [5.896, 1.965, -2.731], [5.896, 5.896, -2.731], [1.965, 1.965, -2.731], [1.965, 5.896, -2.731], [5.896, 0.0, -1.39], [5.896, 3.931, -1.39], [1.965, 7.862, -1.39], [1.965, 3.931, -1.39], [0.0, 0.0, -0.048], [7.861, 3.931, -0.048], [3.93, 7.862, -0.048], [3.93, 3.931, -0.048], [0.0, 1.965, 1.39], [0.0, 5.896, 1.39], [3.93, 1.965, 1.39], [3.93, 5.896, 1.39], [5.896, 1.965, 2.83], [5.896, 5.896, 2.83], [1.965, 1.965, 2.83], [1.965, 5.896, 2.83], [5.896, 0.0, 4.172], [5.896, 3.931, 4.172], [1.965, 7.862, 4.172], [1.965, 3.931, 4.172], [0.0, 0.0, 5.513], [7.861, 3.931, 5.513], [3.93, 7.862, 5.513], [3.93, 3.931, 5.513], [-0.001, 1.965, 6.962], [-0.001, 5.896, 6.961], [3.929, 1.965, 6.962], [3.929, 5.896, 6.961], [5.894, 1.966, 8.41], [5.894, 5.896, 8.41], [1.964, 1.966, 8.411], [1.964, 5.896, 8.411], [5.893, 3.931, 9.764], [5.893, 7.862, 9.764], [1.962, 0.0, 9.764], [1.962, 3.931, 9.764], [-0.004, 3.931, 11.117], [3.927, 3.931, 11.117], [3.927, -0.0, 11.117], [-0.004, -0.0, 11.117], [3.926, 5.896, 12.56], [7.857, 5.896, 12.56], [3.926, 1.965, 12.56], [7.857, 1.965, 12.56], [5.893, 5.894, 13.867], [5.893, 1.964, 13.867], [1.962, 5.894, 13.867], [1.962, 1.964, 13.867], [1.963, 3.929, 15.064], [1.963, -0.001, 15.064], [5.894, -0.001, 15.064], [5.894, 3.929, 15.064], [7.858, 5.896, 15.092], [3.927, 5.896, 15.092], [3.927, 1.965, 15.092], [7.858, 1.965, 15.092], [3.929, 3.93, 16.356], [-0.001, -0.0, 16.356], [-0.001, 3.93, 16.356], [3.929, -0.0, 16.356], [5.894, 3.93, 17.616], [5.894, -0.001, 17.616], [1.964, 3.93, 17.616], [1.964, -0.001, 17.616], [3.934, 5.895, 17.639], [3.934, 1.964, 17.639], [0.003, 5.895, 17.639], [0.003, 1.964, 17.639], [1.968, 1.965, 18.897], [1.968, 5.896, 18.897], [5.899, 1.965, 18.897], [5.899, 5.896, 18.897], [3.933, 1.963, 20.184], [3.933, 5.894, 20.184], [0.003, 1.963, 20.184], [0.003, 5.894, 20.184], [1.97, 3.93, 20.181], [1.97, -0.0, 20.181], [5.901, 3.93, 20.181], [5.901, -0.0, 20.181], [0.005, -0.002, 21.459], [0.005, 3.929, 21.459], [3.936, -0.002, 21.459], [3.936, 3.929, 21.459], [1.97, -0.004, 22.764], [1.97, 3.927, 22.764], [5.9, -0.004, 22.764], [5.9, 3.927, 22.764], [0.006, 1.964, 22.732], [0.006, 5.895, 22.732], [3.936, 1.964, 22.732], [3.936, 5.895, 22.732]]}}, {"contact_face": "(110)", "contact_strains_percent": [4.6, -1.4], "area_angstrom2": 61.8, "formula": "As20Co21Ga36P20Si42", "electron_barrier_eV": 1.18, "hole_barrier_eV": 0.63, "interface_energy_J_per_m2": 1.52, "rough_electron_barriers_at_the_semiconductors_upper_and_lower_faces_from_the_field_in_its_middle_eV": [1.11, 1.25], "k_mesh": [6, 2, 1], "largest_force_eV_per_angstrom": 0.074, "relaxation_settled": true, "thickest_mixed_layer_angstrom": 0.0, "contact_atoms": 63, "contact_atoms_over_3.6_angstrom_from_the_semiconductors": 43, "structure_from_the_learned_potential": {"lattice_angstrom": [[3.93, 3.931, 0.0], [-7.861, 7.861, 0.0], [-1.318, 5.235, 39.735]], "species": ["Si", "Si", "Si", "Si", "Co", "Co", "Co", "Si", "Si", "Co", "Co", "Si", "Si", "Si", "Si", "Si", "Si", "Co", "P", "P", "P", "P", "Ga", "Ga", "Ga", "Ga", "As", "As", "As", "As", "Ga", "Ga", "Ga", "Ga", "P", "P", "P", "P", "Ga", "Ga", "Ga", "Ga", "As", "As", "As", "As", "Ga", "Ga", "Ga", "Ga", "P", "P", "P", "P", "Ga", "Ga", "Ga", "Ga", "As", "As", "As", "As", "Ga", "Ga", "Ga", "Ga", "P", "P", "P", "P", "Ga", "Ga", "Ga", "Ga", "As", "As", "As", "As", "Ga", "Ga", "Ga", "Ga", "P", "P", "P", "P", "Ga", "Ga", "Ga", "Ga", "As", "As", "As", "As", "Co", "Si", "Si", "Si", "Si", "Si", "Co", "Si", "Co", "Si", "Si", "Co", "Co", "Co", "Si", "Si", "Si", "Si", "Co", "Co", "Co", "Si", "Si", "Si", "Si", "Si", "Si", "Co", "Co", "Co", "Si", "Si", "Si", "Si", "Si", "Si", "Co", "Co", "Co", "Si", "Si", "Si", "Si", "Si", "Si"], "cartesian_positions_angstrom": [[-0.343, 6.204, -16.164], [0.34, 1.665, -16.163], [-2.295, 4.259, -16.145], [2.293, 3.609, -16.146], [-0.003, 3.934, -16.104], [-2.663, 6.559, -16.005], [-5.203, 9.17, -16.001], [-2.896, 8.861, -15.989], [-4.971, 6.87, -15.99], [-0.698, 0.724, -14.362], [0.694, 7.141, -14.361], [-1.54, 7.482, -14.314], [-6.323, 8.242, -14.309], [1.002, 4.944, -14.343], [-4.254, 10.253, -14.277], [-3.605, 5.474, -14.278], [-1.002, 2.925, -14.337], [-5.895, 5.893, -13.947], [-2.283, 4.337, -12.652], [2.286, 3.526, -12.652], [-2.043, 8.257, -12.33], [-5.823, 7.462, -12.325], [0.002, 3.927, -11.575], [-0.071, 7.902, -11.077], [-7.793, 7.815, -11.072], [-3.932, 7.86, -11.035], [0.01, 5.81, -9.878], [-0.007, 2.047, -9.879], [-3.903, 5.899, -9.614], [-3.958, 9.817, -9.611], [-1.963, 1.964, -8.396], [-1.894, 5.859, -8.298], [1.894, 2.0, -8.295], [-5.895, 5.894, -8.227], [-1.944, 7.832, -6.942], [-5.917, 7.886, -6.942], [1.957, 3.964, -6.971], [-1.959, 3.895, -6.972], [-3.93, 3.931, -5.61], [-3.93, 7.862, -5.61], [0.0, 0.0, -5.61], [0.0, 3.931, -5.61], [-3.93, 5.896, -4.171], [-3.93, 9.827, -4.171], [0.0, 1.965, -4.171], [0.0, 5.896, -4.171], [-1.965, 9.827, -2.731], [-5.896, 9.827, -2.731], [1.965, 5.896, -2.731], [-1.965, 5.896, -2.731], [-1.965, 7.862, -1.39], [-5.896, 7.862, -1.39], [1.965, 3.931, -1.39], [-1.965, 3.931, -1.39], [-3.93, 3.931, -0.048], [-3.93, 7.862, -0.048], [0.0, 0.0, -0.048], [0.0, 3.931, -0.048], [-3.93, 5.896, 1.39], [-3.93, 9.827, 1.39], [0.0, 1.965, 1.39], [0.0, 5.896, 1.39], [-1.965, 9.827, 2.83], [-5.896, 9.827, 2.83], [1.965, 5.896, 2.83], [-1.965, 5.896, 2.83], [-1.965, 7.862, 4.172], [-5.896, 7.862, 4.172], [1.965, 3.931, 4.172], [-1.965, 3.931, 4.172], [-3.93, 3.931, 5.513], [-3.93, 7.862, 5.513], [0.0, 0.0, 5.513], [0.0, 3.931, 5.513], [-3.945, 5.909, 6.944], [-3.958, 9.835, 6.965], [0.024, 1.956, 6.965], [0.014, 5.882, 6.944], [-1.966, 5.898, 8.343], [-5.914, 5.955, 8.374], [1.981, 5.839, 8.376], [-5.898, 9.829, 8.451], [-1.957, 3.892, 9.645], [-1.973, 7.902, 9.645], [-5.922, 7.875, 9.831], [1.99, 3.917, 9.835], [-3.929, 3.931, 10.942], [-3.897, 7.893, 11.062], [-0.036, 3.902, 11.066], [-7.858, 7.866, 11.311], [-3.57, 5.844, 12.356], [-0.372, 5.952, 12.359], [-3.514, 9.679, 12.686], [-0.431, 2.114, 12.687], [-1.974, 5.901, 14.121], [-2.4, 8.159, 14.475], [-4.314, 6.322, 14.476], [-1.554, 3.65, 14.482], [0.36, 5.482, 14.483], [1.037, 1.04, 14.557], [-4.635, 8.545, 14.541], [2.865, 2.902, 14.56], [0.676, 3.259, 14.546], [-1.009, 6.828, 16.164], [-2.944, 4.978, 16.164], [-1.312, 9.134, 16.17], [-2.642, 2.672, 16.173], [3.917, 3.936, 16.268], [-3.609, 9.507, 16.316], [-0.345, 2.296, 16.32], [-5.599, 7.519, 16.328], [1.643, 4.286, 16.332], [-1.973, 5.895, 18.026], [-4.585, 8.509, 18.135], [0.623, 3.297, 18.141], [2.923, 2.944, 18.15], [0.325, 5.601, 18.094], [-2.285, 8.188, 18.089], [-1.672, 3.599, 18.1], [-4.264, 6.205, 18.086], [0.976, 1.004, 18.15], [-1.305, 9.158, 19.93], [3.901, 3.951, 19.974], [1.295, 6.551, 19.954], [-0.337, 2.318, 19.992], [-2.937, 4.918, 19.915], [-5.606, 7.512, 19.952], [-0.996, 6.863, 19.917], [-3.589, 9.527, 19.952], [1.609, 4.256, 19.992], [-4.608, 8.53, 21.764], [0.636, 3.281, 21.881], [-1.959, 5.877, 21.762], [0.346, 5.579, 21.819], [-2.312, 8.177, 21.755], [2.929, 2.967, 21.818], [-4.248, 6.228, 21.755], [0.95, 0.989, 21.824], [-1.656, 3.58, 21.812]]}, "structure_relaxed_in_r2scan": {"lattice_angstrom": [[3.93, 3.931, 0.0], [-7.861, 7.861, 0.0], [-1.313, 5.233, 39.787]], "species": ["Si", "Si", "Si", "Si", "Co", "Co", "Co", "Si", "Si", "Co", "Co", "Si", "Si", "Si", "Si", "Si", "Si", "Co", "P", "P", "P", "P", "Ga", "Ga", "Ga", "Ga", "As", "As", "As", "As", "Ga", "Ga", "Ga", "Ga", "P", "P", "P", "P", "Ga", "Ga", "Ga", "Ga", "As", "As", "As", "As", "Ga", "Ga", "Ga", "Ga", "P", "P", "P", "P", "Ga", "Ga", "Ga", "Ga", "As", "As", "As", "As", "Ga", "Ga", "Ga", "Ga", "P", "P", "P", "P", "Ga", "Ga", "Ga", "Ga", "As", "As", "As", "As", "Ga", "Ga", "Ga", "Ga", "P", "P", "P", "P", "Ga", "Ga", "Ga", "Ga", "As", "As", "As", "As", "Co", "Si", "Si", "Si", "Si", "Si", "Co", "Si", "Co", "Si", "Si", "Co", "Co", "Co", "Si", "Si", "Si", "Si", "Co", "Co", "Co", "Si", "Si", "Si", "Si", "Si", "Si", "Co", "Co", "Co", "Si", "Si", "Si", "Si", "Si", "Si", "Co", "Co", "Co", "Si", "Si", "Si", "Si", "Si", "Si"], "cartesian_positions_angstrom": [[-0.329, 6.218, -16.161], [0.315, 1.64, -16.181], [-2.304, 4.248, -16.151], [2.302, 3.62, -16.17], [-0.0, 3.931, -16.118], [-2.658, 6.551, -16.011], [-5.214, 9.178, -16.025], [-2.891, 8.877, -15.982], [-4.981, 6.854, -15.982], [-0.706, 0.702, -14.39], [0.701, 7.159, -14.37], [-1.53, 7.5, -14.317], [-6.337, 8.23, -14.32], [0.987, 4.962, -14.344], [-4.285, 10.226, -14.239], [-3.582, 5.502, -14.228], [-0.985, 2.898, -14.347], [-5.9, 5.897, -13.953], [-2.261, 4.346, -12.637], [2.264, 3.526, -12.641], [-2.032, 8.232, -12.315], [-5.832, 7.495, -12.317], [0.001, 3.934, -11.52], [-0.056, 7.904, -11.077], [-7.805, 7.821, -11.076], [-3.933, 7.861, -11.042], [0.01, 5.824, -9.853], [-0.007, 2.041, -9.856], [-3.905, 5.902, -9.61], [-3.957, 9.821, -9.611], [-1.964, 1.966, -8.374], [-1.903, 5.866, -8.283], [1.903, 1.997, -8.283], [-5.896, 5.896, -8.224], [-1.945, 7.838, -6.937], [-5.916, 7.885, -6.937], [1.958, 3.962, -6.963], [-1.958, 3.902, -6.963], [-3.93, 3.931, -5.61], [-3.93, 7.862, -5.61], [0.0, 0.0, -5.61], [0.0, 3.931, -5.61], [-3.93, 5.896, -4.171], [-3.93, 9.827, -4.171], [0.0, 1.965, -4.171], [0.0, 5.896, -4.171], [-1.965, 9.827, -2.731], [-5.896, 9.827, -2.731], [1.965, 5.896, -2.731], [-1.965, 5.896, -2.731], [-1.965, 7.862, -1.39], [-5.896, 7.862, -1.39], [1.965, 3.931, -1.39], [-1.965, 3.931, -1.39], [-3.93, 3.931, -0.048], [-3.93, 7.862, -0.048], [0.0, 0.0, -0.048], [0.0, 3.931, -0.048], [-3.93, 5.896, 1.39], [-3.93, 9.827, 1.39], [0.0, 1.965, 1.39], [0.0, 5.896, 1.39], [-1.965, 9.827, 2.83], [-5.896, 9.827, 2.83], [1.965, 5.896, 2.83], [-1.965, 5.896, 2.83], [-1.965, 7.862, 4.172], [-5.896, 7.862, 4.172], [1.965, 3.931, 4.172], [-1.965, 3.931, 4.172], [-3.93, 3.931, 5.513], [-3.93, 7.862, 5.513], [0.0, 0.0, 5.513], [0.0, 3.931, 5.513], [-3.944, 5.909, 6.943], [-3.953, 9.836, 6.961], [0.018, 1.957, 6.961], [0.009, 5.884, 6.943], [-1.968, 5.897, 8.353], [-5.912, 5.95, 8.376], [1.977, 5.846, 8.377], [-5.898, 9.829, 8.441], [-1.96, 3.894, 9.649], [-1.979, 7.902, 9.647], [-5.921, 7.881, 9.819], [1.983, 3.916, 9.82], [-3.936, 3.932, 10.943], [-3.903, 7.907, 11.058], [-0.036, 3.89, 11.062], [-7.864, 7.866, 11.262], [-3.594, 5.855, 12.336], [-0.354, 5.943, 12.34], [-3.496, 9.699, 12.673], [-0.453, 2.101, 12.673], [-1.978, 5.899, 14.118], [-2.377, 8.18, 14.423], [-4.312, 6.328, 14.468], [-1.577, 3.62, 14.433], [0.356, 5.467, 14.474], [1.028, 1.018, 14.511], [-4.636, 8.542, 14.538], [2.873, 2.922, 14.514], [0.674, 3.251, 14.557], [-1.02, 6.816, 16.145], [-2.935, 4.977, 16.146], [-1.324, 9.138, 16.172], [-2.632, 2.656, 16.182], [3.915, 3.935, 16.268], [-3.631, 9.5, 16.303], [-0.328, 2.299, 16.322], [-5.588, 7.534, 16.311], [1.623, 4.26, 16.328], [-1.973, 5.893, 18.032], [-4.594, 8.509, 18.14], [0.638, 3.289, 18.174], [2.936, 2.955, 18.146], [0.331, 5.597, 18.093], [-2.291, 8.19, 18.078], [-1.666, 3.592, 18.091], [-4.275, 6.199, 18.074], [0.957, 0.986, 18.149], [-1.319, 9.168, 19.934], [3.917, 3.931, 20.007], [1.298, 6.551, 19.97], [-0.33, 2.308, 20.013], [-2.945, 4.918, 19.922], [-5.582, 7.529, 19.97], [-1.002, 6.868, 19.913], [-3.615, 9.498, 19.969], [1.612, 4.248, 20.024], [-4.606, 8.523, 21.798], [0.643, 3.274, 21.911], [-1.963, 5.887, 21.756], [0.35, 5.58, 21.85], [-2.298, 8.186, 21.79], [2.941, 2.964, 21.867], [-4.265, 6.213, 21.786], [0.943, 0.973, 21.871], [-1.66, 3.584, 21.851]]}}], "notes_on_the_results": {"notes": ["in cells 1 and 2 the two interfaces together are rich in the semiconductor's anions, as the search could choose among a face's endings and add atoms; a real contact with fewer to draw on could have another barrier", "the search could add or remove atoms at the chemical potentials given, as if from a reservoir, and the interface energy includes what that gained; had the two crystals been their only source, with pure elements left over or the alloy's proportions shifted, the same cells would give 1.73 J/m², or less if those elements reacted in turn", "along (001) this ordered alloy is a stack of pure planes, and the search tried only three of each face's four endings, so which parent compound's layer meets the contact, and a surplus of up to a plane, may come from that limit or from only a slight preference"]}, "run_times": ["structure search with the learned potential PET-MAD, 6 runs (133 to 221 atoms): 444 to 1,067 s each on 16 vCPUs (AMD EPYC, Intel Xeon).", "r²SCAN relaxation in our DFT code, 2 runs (139 to 140 atoms): 88 to 174 s each on 16 vCPUs (AMD EPYC).", "r²SCAN single point in our DFT code (140 atoms): 1,122 s on 16 vCPUs (Intel Xeon).", "r²SCAN single point in our DFT code (139 atoms): 145 s on 16 vCPUs (AMD EPYC)."]}